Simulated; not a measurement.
{"formula": "HfZrNi", "space_group": "Fddd", "property": "electric field gradients and quadrupole couplings", "method": {"name": "r²SCAN", "program": "our DFT code", "known_error": "In our tests on 74 crystals, 83 quadrupole couplings of various elements lay typically 10% from the measured ones, and within 25% four times in five, though small ones can be far off."}, "notes": ["The gradients are for atoms at rest. Vzz is the tensor's principal value of largest size. A coupling is the size of eQVzz/h, for the isotope's tabulated quadrupole moment Q (Stone, IAEA, INDC(NDS)-0833, 2021).", "Spin–orbit coupling is left out, which can move the gradients at and beside Hf. In our tests it moved some heavy elements' by next to nothing, and Bi's in Bi₂Se₃ by over half.", "The gradient at Ni is less sure than the known error says. In our repeats of gradients over 0.3 × 10²¹ V/m² that passed our other checks, our DFT code's and VASP's sizes differed by over a quarter at 17 of 48 sites of Ni and 12 of 44 of Ir, against 4% of all others."], "caution": "Some of these results are doubtful; see the notes after them.", "structure": {"origin_choice": 2, "cell": {"a": 5.028, "b": 8.972, "c": 19.128}, "sites": [["Hf", "16g", 0.125, 0.125, 0.0458], ["Zr", "16f", 0.125, 0.4585, 0.125], ["Ni", "16g", 0.125, 0.125, 0.4995]], "relaxed_in": "r²SCAN", "starting_structure": "a calculated one from the Alexandria database"}, "values": {"sites": {"Hf": {"Vzz_1e21_V_per_m2": -13.8, "asymmetry": 0.15, "Vzz_axis": "at 39° to its shortest bond (to Ni)", "isotope": "177Hf", "quadrupole_coupling_size_MHz": 1127, "highest_NQR_line_MHz": 241}, "Zr": {"Vzz_1e21_V_per_m2": -12.1, "asymmetry": 0.48, "isotope": "91Zr", "quadrupole_coupling_size_MHz": 51.6, "highest_NQR_line_MHz": 14.9}, "Ni": {"Vzz_1e21_V_per_m2": 2.87, "asymmetry": 0.8, "isotope": "61Ni", "quadrupole_coupling_size_MHz": 11.3, "highest_NQR_line_MHz": 6.2}}}, "ground_state": {"method": "r²SCAN", "program": "our DFT code", "energy_above_hull_meV_per_atom": 24, "magnetic_order": "none"}, "notes_on_the_results": {"notes": ["Among the atoms of Hf, Vzz lies along 2 different directions.", "At Zr and Ni, a coarser mesh of k-points may change the gradient by up to a quarter, or by 0.04 × 10²¹ V/m² where it is small.", "The remaining notes are on the crystal's structure and ground state.", "Another structure of this formula, one from Alexandria in space group Fmmm, lies 6 meV per atom below the crystal."]}, "run_times": {"this_property": ["Our DFT code, r²SCAN single point with electric field gradients, 2 runs (12 atoms): 13 s (480 k-points) and 17 s (960 k-points) on 16 vCPUs."]}}